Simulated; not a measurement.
{"step": "Al(C2H5)I2* → Al(C2H5)I* + I*", "face": "Al₃Ti(110)", "about": "Part of a network of reactions for the thermal atomic layer deposition of Al3Ti on itself. The slab was cut from the crystal at rev-vdW-DF2's lattice (a = 3.833, c = 8.610 Å), and is 8.1 Å thick, with its lowest 57% of atoms held and Al outermost. In rev-vdW-DF2 it had the lowest surface energy of 23 endings of 9 low-index faces that aren't polar, each in its smallest cell, at chemical potentials midway between those of the film's equilibria with its two neighbouring solids. In rev-vdW-DF2's tests of this slab with Cl, CO and an adatom, a finer k-mesh than the energies' moved an energy of adsorption by up to 0.03 eV (1.9%), a wider cell (where the site was the same) by 0.007 eV (0.5%), and more held layers by 0.07 eV (4.5%), where the percentages are of those energies' mean size.", "method": "Plane-wave PAW DFT in our DFT code. rev-vdW-DF2 made the structures and vibrations, from starts that learned potentials proposed, and r²SCAN+rVV10, optB88-vdW and RPBE are single points on those structures. optB88-vdW is close kin to rev-vdW-DF2, so their agreement shows little, and RPBE has no dispersion, so it binds large fragments too weakly. A star marks what is adsorbed. Each fragment is alone in its cell on a clean face, where a film that grows is crowded and rough. Energies are electronic, with no zero-point energy unless they say so. The slab is Al66Ti18, with its lowest 48 atoms held, in a cell of 1.40 nm² by 25 Å, with a dipole correction. Its k-mesh is 2×2 shifted for structures and 3×3 shifted for energies, which are extrapolated from a Gaussian smearing of 0.2 eV. Each energy had a search for lower electronic states. rev-vdW-DF2's also tested for a magnet, and the other methods have spin only where it found one. Wavenumbers are with the slab held still, so by the reduced mass the stretch of a bond to one of its atoms is too low, by up to about half where that atom is much the lighter. Reactants and products are each at their lowest found, and apart, from runs that aren't among those timed here. Free molecules and solids were relaxed in rev-vdW-DF2 too, in cells and meshes of their own, and each method has one cutoff for them and the slab. Atoms count as bonded within 1.22 times the sum of their covalent radii plus 0.1 Å, and hollows of different stacking aren't told apart.", "search": "The learned potential PET-MAD began 18 scans and 40 guesses with the bonds half made, and refined the lowest, which it also tried at 24 other places. Another learned potential climbed from 32 copies of the lowest tops. DFT tried 4 of the lowest paths, and a lower one may exist. Moves between sites and conformers are taken to be faster than the step. One calculator jumped between all these structures, which is the likely cause of any warning on its trajectory's energy.", "known_errors": ["Against 15 barriers of small molecules on Ru, Rh, Ir and NiAl, derived from measurements (three are those of functionals that match molecular beams, one of them RPBE), the mean absolute error was 0.41 eV (46% of the mean size) in rev-vdW-DF2, 0.50 (55%) in r²SCAN+rVV10, 0.35 (39%) in optB88-vdW and 0.16 (18%) in RPBE. On average rev-vdW-DF2 put the 7 from the gas 0.56 eV (77%) too low, the 5 splittings on the surface 0.29 eV (31%) too low and the 3 recombinations 0.28 eV (22%) too high. In rev-vdW-DF2, 29 differences between them of over 0.2 eV (0.87 on average) were 58% off, and 86% had the right sign. So rev-vdW-DF2 missed our pass mark (0.2 eV and 25%, with differences under 50% off and 85% right in sign). RPBE met it. Trends between faces are barely tested. No measured case had a halogen, a precursor or a large ligand, or was on Mo or a silicide.", "In all 26 whole reactions that were checked against tabulated enthalpies (of metal halides, carbonyls and RuO₄), all four methods put the way from the gaseous precursor to the film too far uphill, by a mean 1.6 to 1.9 eV a molecule (47% to 57% of the mean size). Their spread doesn't show this error, and how it's shared among the steps is unknown.", "A random 162 steps were searched again on PET-MAD alone, about three times as hard and from another seed. In rev-vdW-DF2 its top was over 0.1 eV lower (about 14% of a typical barrier) in 24, and that much higher in 11. Only 10 of the lower ones were converged saddles that lead to the products, and those were at most 0.5 eV lower.", "As a test of the program alone, VASP made r²SCAN+rVV10 single points on the same structures for 1099 steps of smaller fragments without spin. Its barriers differed from our DFT code's by a mean 0.004 eV (0.6% of their mean size), and by at most 0.03."], "outcome": "The top is a saddle that was converged on DFT's forces, with a negative curvature along its mode. DFT relaxations from its two sides gave the structures before and after it. Those could stop at 0.05 eV/Å, so either may be a shelf and no true minimum.", "top_above_the_reactants_eV": {"rev-vdW-DF2": 0.04, "r²SCAN+rVV10": 0.03, "optB88-vdW": 0.05, "RPBE": -0.01, "range": "0.06 eV, of values near zero (0.02 eV without RPBE)"}, "top_above_the_free_molecule_eV": {"rev-vdW-DF2": -2.03, "r²SCAN+rVV10": -2.12, "optB88-vdW": -2.01, "RPBE": -0.98, "range": "1.14 eV, 64% of their mean size (0.11 eV without RPBE)", "signs": "agree"}, "reaction_energy_eV": {"rev-vdW-DF2": 0.03, "r²SCAN+rVV10": 0.01, "optB88-vdW": 0.04, "RPBE": -0.12, "range": "0.16 eV, of values near zero (0.03 eV without RPBE)", "signs": "differ, but only by RPBE's"}, "rates": {"about": "By transition-state theory, at kT/h over the highest in free energy of the top and the two sides, with no tunnelling, diffusion or count of equivalent paths. Where two fragments meet, a constant is per site, and is to be multiplied by both coverages. The adsorbate's atoms vibrate harmonically on a rigid slab, with imaginary modes and those under 50 cm⁻¹ raised to that, which understates the entropy of what is loosely bound.", "°C": [200, 300, 400], "forward": {"rev-vdW-DF2_zero_point_change_to_the_top_eV": 0.0, "rev-vdW-DF2_prefactor_over_the_top_at_300_°C_per_s": "1.9e+12", "log10_rate_constant_per_s": {"rev-vdW-DF2": [11.8, 11.9, 12.0], "r²SCAN+rVV10": [12.0, 12.0, 12.1], "optB88-vdW": [11.8, 11.9, 11.9], "RPBE": [12.4, 12.4, 12.4], "range": [0.6, 0.5, 0.5], "range_without_RPBE": [0.2, 0.1, 0.2]}}, "backward": {"rev-vdW-DF2_zero_point_change_to_the_top_eV": 0.0, "rev-vdW-DF2_prefactor_over_the_top_at_300_°C_per_s": "8.1e+11", "log10_rate_constant_per_s": {"rev-vdW-DF2": [11.8, 11.9, 11.9], "r²SCAN+rVV10": [11.8, 11.8, 11.8], "optB88-vdW": [11.9, 11.9, 11.9], "RPBE": [10.8, 11.0, 11.1], "range": [1.1, 0.9, 0.8], "range_without_RPBE": [0.1, 0.1, 0.1]}}, "from_the_gas": {"about": "Of an ideal gas that is trapped at every collision, and then either leaves or takes this step, on 15 sites a nm².", "collisions_per_site_and_s_at_10_Pa": [4600.0, 4200.0, 3800.0], "log10_chance_per_collision": {"rev-vdW-DF2": [0.0, 0.0, 0.0], "r²SCAN+rVV10": [0.0, 0.0, 0.0], "optB88-vdW": [0.0, 0.0, 0.0], "RPBE": [0.0, 0.0, 0.0], "range": [0.0, 0.0, 0.0], "range_without_RPBE": [0.0, 0.0, 0.0]}}}, "in_rev-vdW-DF2": {"apart": {"Al(C2H5)I2*": "Al to 4 Al and 1 Ti; I to 1 Al (×2)", "Al(C2H5)I*": "Al to 4 Al and 1 Ti; I to 1 Al", "I*": "I to 2 Al"}, "along_the_path": {"before": {"eV_against_the_top_on_the_structures_mesh": -0.02, "parting_Al1–I9_Å": 2.98, "bonded": "Al to 4 Al and 1 Ti; I to 1 Al (×2)"}, "top": {"eV_against_the_top_on_the_structures_mesh": 0.0, "parting_Al1–I9_Å": 3.31, "bonded": "Al to 4 Al and 1 Ti; I to 2 Al; I to 1 Al"}, "after": {"eV_against_the_top_on_the_structures_mesh": -0.03, "parting_Al1–I9_Å": 3.8, "bonded": "Al to 4 Al and 1 Ti; I to 2 Al; I to 1 Al"}}, "at_the_top": {"bonds_to_the_slab_Å": {"Al1–Ti(s)": [2.71], "Al1–Al(s)": [2.92, 2.97, 2.97, 2.99], "I9–Al(s)": [2.71, 3.23], "I10–Al(s)": [2.73]}, "own_bonds_Å": {"Al1–C2": 2.0, "C2–C5": 1.53, "Al1–I10": 2.85}, "bader_charge_e": -1.05, "bader_charges_e": {"Al1": 1.02, "C2": -0.66, "C5": 0.04, "I9": -0.66, "I10": -0.71}, "work_function_eV": {"clean": 4.3, "with_it": 4.57}, "d_band_centre_of_the_bonded_atoms_when_clean_eV": 1.23, "largest_move_of_a_slab_atom_Å": 0.09, "wavenumbers_cm-1": "22i 18 30 48 55 87 100 103 110 127 157 191 237 299 540 584 898 928 994 1154 1214 1359 1375 1440 1449 2870 2906 2927 2983 3001", "structure_Å": "Al1 0.00 0.00 1.46; C2 -1.22 0.63 2.92; H3 -1.18 1.74 2.87; H4 -2.23 0.35 2.57; C5 -1.00 0.17 4.36; H6 0.01 0.42 4.72; H7 -1.72 0.64 5.05; H8 -1.12 -0.92 4.46; I9 2.31 2.07 2.63; I10 1.41 -2.08 2.81; Ti(s) 0.09 0.02 -1.24; Al(s) 1.45 2.18 0.06; Al(s) -1.29 -2.14 -0.05; Al(s) -1.30 2.22 -0.07; Al(s) 1.50 -2.15 0.08; Al(s) 4.19 2.18 0.00"}}, "notes": ["No barrier was sought between the gas and its adsorbed state."], "run_times": ["a search for a fragment's poses with the learned potential PET-MAD (94 atoms): 898 s on 16 vCPUs (Intel Xeon).", "a search for a step's saddles with the learned potential PET-MAD (94 atoms): 775 s on 16 vCPUs (AMD EPYC).", "rev-vdW-DF2 search for a saddle and its ends in our DFT code, with the learned potential PET-MAD choosing the steps, 2 runs (94 atoms): 78 to 758 s each on 16 vCPUs (AMD EPYC).", "rev-vdW-DF2 relaxation of a slab in our DFT code (84 atoms): 22 s on 16 vCPUs (AMD EPYC).", "rev-vdW-DF2 single point on a slab in our DFT code, with a search for lower electronic states, 3 runs (84 to 94 atoms): 16 to 411 s each on 16 vCPUs (AMD EPYC, Intel Xeon).", "r²SCAN+rVV10 single point on a slab in our DFT code, with a search for lower electronic states, 2 runs (84 to 94 atoms): 87 to 133 s each on 16 vCPUs (AMD EPYC, Intel Xeon).", "optB88-vdW single point on a slab in our DFT code, with a search for lower electronic states, 2 runs (84 to 94 atoms): 23 to 203 s each on 16 vCPUs (AMD EPYC, Intel Xeon).", "RPBE single point on a slab in our DFT code, with a search for lower electronic states, 2 runs (84 to 94 atoms): 21 to 116 s each on 16 vCPUs (AMD EPYC, Intel Xeon).", "searches for saddles and their ends with a learned potential, and not DFT (94 atoms): 22 s on one shared H100.", "rev-vdW-DF2 force constants of an adsorbate by finite differences in our DFT code, 2 runs (94 atoms): 323 to 1,550 s each on 16 vCPUs (AMD EPYC, Intel Xeon)."]}